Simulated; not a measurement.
{"formula": "Nd2Zr2O7", "space_group": "Fd-3m", "property": "relaxed structure and formation energy", "method": {"name": "r²SCAN", "program": "our DFT code", "known_error": "On compounds of trivalent lanthanides with 4f in the core in our tests, it missed measured volumes by 1.5% and five formation enthalpies by 0.1 eV per atom on average. Its competing phases and elements may have used any of our builds. Put on one zero, their energies agreed within 0.13 meV per atom in nine of ten, but about one magnetic run in fifty ended in another state."}, "notes": ["A learned potential took the relaxation's first steps, and DFT finished it. No distortion of lower symmetry was looked for, except any that an order of spins or orbitals brings, so the crystal may be unstable against one.", "The hull is built from a list of measured and predicted phases of these elements, in the same method. Most of those were relaxed by a learned potential and then loosely by DFT, which in a few left the potential's cell as it was.", "A label such as O1 counts that element's sites, in the structure's order.", "The formation energy is relative to double hcp Nd, ω-Zr (lower in r²SCAN than its usual form) and O₂ molecules.", "Nd is calculated as trivalent, with its 4f electrons held in the core, so their moment and levels are left out. Its PAW file is pslibrary's, regenerated with an added f projector that was set by agreement with VASP.", "Holding 4f in the core leaves false steps in formation energy from one lanthanide to the next. In our tests against measurement, and relative to La₂O₃, the sesquioxides in plain r²SCAN are bound too weakly by 0.4 eV for each Pr, 0.25 for Nd and 0.1 for Sm, and too strongly by up to 0.1 for Tb to Er and 0.2 for Tm. Gd's and Lu's, with 4f in the valence, are 0.15 and 0.2 too weak on that scale. The steps are smaller in alloys. The energy above the hull mostly cancels these steps. A frozen 4f shell overstates the lanthanides' contraction. In our r²SCAN tests against measured cells, insulators' volumes were typically 2% too large with Pr or Nd and 1 to 2% too small with Dy to Tm, against 0.5% too large with Y, La or Lu.", "The gap in r²SCAN is usually too narrow, but the 4f levels that are left out, above all Pr's and Tb's, can really lie inside a wide gap, and make the real one narrower still."], "values": {"formation_energy_eV_per_atom": -3.748, "energy_above_hull_meV_per_atom": 0, "band_gap_eV": 4.1, "gap_is_direct": false, "least_direct_gap_eV": 4.12, "density_g_per_cm3": 6.3, "volume_Å3_per_atom": 13.96, "magnetic_order_without_4f_moments": "none", "dimensions_of_bonding": 3, "is_polar": false, "nearest_neighbours_Å": {"Zr–O": 2.1, "Nd–O": 2.32}, "neighbours": {"Nd": "8 O (2 at 2.32 and 6 at 2.59 Å)", "Zr": "6 O at 2.10 Å [ZrO₆ octahedron, angles 82 to 98°]", "O1": "4 Nd at 2.32 Å", "O2": "2 Zr at 2.10 Å (129° apart) and 2 Nd at 2.59 Å"}, "shortest_distances_of_other_pairs_Å": {"Nd–Nd": 3.79, "Nd–Zr": 3.79, "Zr–Zr": 3.79}, "lowest_mixture_of_other_formulas": [{"formula": "Nd4Zr3O12", "space_group": "P-1", "share_of_atoms": 0.864, "formation_energy_eV_per_atom": -3.718, "structure_is_by_analogy": true}, {"formula": "ZrO2", "space_group": "P2_1/c", "share_of_atoms": 0.136, "formation_energy_eV_per_atom": -3.742, "structure_is_from": "the Materials Project"}], "energy_above_that_mixture_meV_per_atom": -27}, "measured": ["Measured at an unlisted temperature: a = 10.684 Å (Physica Status Solidi, Sectio B: Basic Research 101, 765, 1980; COD 1530978). The relaxed volume is 0.7% larger. In the measured cell, the relaxed fractional coordinates put every atom within 0.01 Å of its measured place.", "The measured magnetic order is antiferromagnetic, in an all-in/all-out pattern, at 0.1 K, by neutron diffraction, on a powder (Xu et al., arXiv:1511.02749, 2015). The calculation holds the 4f electrons of Nd in the core, and so leaves out their moments.", "The measured ordered moment of its Nd atoms is 1.15 μB, with smaller moments found in single crystals, at a very low temperature, by neutron diffraction, on a polycrystal (Léger et al., arXiv:2401.15027, 2024). The calculation holds the 4f electrons of Nd in the core, and so leaves out their moments.", "The measured Néel temperature is 0.39 ± 0.02 K, by neutron diffraction, on a powder (Xu et al., arXiv:1511.02749, 2015). The calculation holds the 4f electrons of Nd in the core, and so leaves out their moments.", "The measured isotropic shear modulus is 86 GPa (quoted by Lan et al., arXiv:1503.03875, 2015). In a magnet, the spins and their domains can soften a measured modulus.", "The measured isotropic Young's modulus is 219 GPa (quoted by Lan et al., arXiv:1503.03875, 2015). In a magnet, the spins and their domains can soften a measured modulus.", "The measured isotropic Poisson's ratio is 0.271 (quoted by Lan et al., arXiv:1503.03875, 2015).", "The measured Debye temperature is 514 K, fitted between 9.5 and 16 K, from the heat capacity's T³ term, on a polycrystal (Xu et al., arXiv:1511.02749, 2015).", "A real order can be non-collinear, or repeat over a longer distance than any of the few arrangements that are calculated.", "Measured: density 6.34 g/cm³.", "Measured: formation enthalpy -967.24 kcal/mol (298 K).", "Measured: formation enthalpy -4122 kJ/mol (298 K).", "Measured: volume 13.86 Å³/atom (diffraction)."], "structure": {"origin_choice": 2, "cell": {"a": 10.709}, "sites": [["Nd", "16c", 0, 0, 0], ["Zr", "16d", 0.5, 0.5, 0.5], ["O", "8a", 0.125, 0.125, 0.125], ["O", "48f", 0.4157, 0.125, 0.125]], "relaxed_in": "r²SCAN", "before_relaxation": {"source": "a measured one from the Crystallography Open Database", "space_group": "Fd-3m", "origin_choice": 2, "cell": {"a": 10.684}, "sites": [["Nd", "16c", 0, 0, 0], ["Zr", "16d", 0.5, 0.5, 0.5], ["O", "8a", 0.125, 0.125, 0.125], ["O", "48f", 0.4154, 0.125, 0.125]]}}, "notes_on_the_results": {"notes": ["Through its 8 O, Nd shares edges with 6 Nd and 6 Zr. Through its 6 O, Zr shares edges with 6 Nd, and corners with 6 Zr (Zr–O–Zr 129°).", "Learned potentials relaxed some other structures of this formula and put them higher, and DFT didn't calculate them, so one may still be lower. Of those with another symmetry than this one, the nearest is in space group Pmma, and is estimated to lie about 240 meV per atom higher.", "The relaxed crystal is itself among the listed phases, one from the Materials Project, and the Materials Project or the COD lists a sample in its space group.", "No moments survive from a start with parallel spins.", "The band gap is indirect, from X to Γ. The least direct gap lies at Γ."]}, "run_times": {"relaxation_and_ground_state": ["The learned potential PET-OMat, first guess at the structure, which DFT may not use (22 atoms): 9 s on 4 vCPUs (AMD EPYC).", "Our DFT code, r²SCAN single point, 2 runs (22 atoms): 6 s (5×5×5 k-mesh) and 13 s (3×3×3 k-mesh, spin-polarised) on 4 vCPUs.", "Our DFT code, r²SCAN relaxation (22 atoms, 3×3×3 k-mesh, 5 steps): 8 s on 4 vCPUs (Intel Xeon 6975P-C).", "Our DFT code, r²SCAN single point with band energies, 2 runs (22 atoms, 3×3×3 k-mesh): 4 s (bands at 5 k-points) and 11 s (bands at 20 k-points) on 4 vCPUs.", "Together these used 3.4 vCPU-minutes."]}}